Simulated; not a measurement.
{"series": "Capture at the (0/-1) level of Sc_Ga in wurtzite GaN, alone and with a neighbouring defect", "what_changes": "the neighbour", "about": "These values are gathered from the members' own records, and the series may have further members that aren't given here. A pair of members is compared in the methods that have both. The methods disagree on it if two put it in opposite orders, each by more than any stated margin, and it's otherwise too close to tell if one is within that margin. Signs are counted likewise. A percentage is null where the mean size is within the margin. Agreement between methods doesn't show that they're right.", "quantities": [{"quantity": "the level above the valence band, in eV", "methods_and_checks": ["DFT, in supercells of 120 to 224 sites, with the screened hybrid HSE06, r²SCAN with 1/ε∞ of exact exchange (DD-r²SCAN), the middle-range hybrid HISS and plain r²SCAN. Each has its own band edges and its own curves, along the line between the two charges' minima. A small v is a vacancy. HSE06's levels passed their lab check, missing 55 measured ones, mostly in Si, Ge and GaN, by 0.13 eV on average (10% of the gap), while HISS's and r²SCAN's failed it. HSE06's differences within a host missed by 0.14 eV, nearly their own mean size, its only three in oxides were about 0.4 eV too shallow, and no gate oxide or silicon nitride was checked."], "members": [{"member": "Sc_Ga–v_Ga", "note": "Its own record has further notes.", "HISS": 1.75, "r²SCAN": 0.85}, {"member": "Sc_Ga–v_N", "note": "Its own record has further notes. It's outside the gap in r²SCAN.", "DD-r²SCAN": 3.29, "HISS": 3.53}, {"member": "Sc_Ga–H_i", "note": "0 is never the stable charge. Its own record has further notes.", "HISS": 1.9, "r²SCAN": 1.09}, {"member": "Li_Ga–Sc_Ga", "note": "Its own record has further notes.", "DD-r²SCAN": 0.9, "HISS": 1.0, "r²SCAN": 0.26}, {"member": "Be_Ga–Sc_Ga", "note": "It's outside the gap in r²SCAN.", "DD-r²SCAN": 0.8, "HISS": 0.97, "r²SCAN": -0.01}, {"member": "Sc_Ga–N_i", "DD-r²SCAN": 2.66, "HISS": 2.85, "r²SCAN": 1.85}, {"member": "Sc_Ga–F_i", "note": "0 is never the stable charge.", "DD-r²SCAN": 0.77, "HISS": 0.92, "r²SCAN": 0.02}, {"member": "Mg_Ga–Sc_Ga", "DD-r²SCAN": 0.38, "HISS": 0.45}, {"member": "Ca_Ga–Sc_Ga", "note": "Its own record has further notes.", "DD-r²SCAN": 0.79, "HISS": 0.86, "r²SCAN": 0.17}, {"member": "Mn_Ga–Sc_Ga", "note": "Its own record has further notes.", "DD-r²SCAN": 1.78, "HISS": 1.71, "r²SCAN": 1.43}, {"member": "Fe_Ga–Sc_Ga", "note": "Its own record has further notes. It's outside the gap in r²SCAN.", "DD-r²SCAN": 3.05, "HISS": 2.75}, {"member": "Sc_Ga–Zn_Ga", "DD-r²SCAN": 0.6, "HISS": 0.67}, {"member": "Sc_Ga–Ga_i", "note": "0 is never the stable charge.", "DD-r²SCAN": 3.04, "HISS": 3.21, "r²SCAN": 2.24}, {"member": "Cd_Ga–Sc_Ga", "DD-r²SCAN": 0.71, "HISS": 0.74, "r²SCAN": 0.2}]}, {"quantity": "the mean of the two charges' relaxation energies, in eV", "methods_and_checks": ["DFT, in supercells of 120 to 224 sites, with the screened hybrid HSE06, r²SCAN with 1/ε∞ of exact exchange (DD-r²SCAN), the middle-range hybrid HISS and plain r²SCAN. Each has its own band edges and its own curves, along the line between the two charges' minima. A small v is a vacancy. These missed their lab check: 20 in HSE06, mostly in GaN, were too large by 0.17 eV on average (53% of their mean), as an offset and not a factor, though changes within a host were good to 28%."], "members": [{"member": "Sc_Ga–v_Ga", "note": "Its own record has further notes.", "DD-r²SCAN": 0.6, "HISS": 0.73}, {"member": "Sc_Ga–v_N", "note": "Its own record has further notes.", "DD-r²SCAN": 0.64, "r²SCAN": 0.58}, {"member": "Sc_Ga–H_i", "note": "0 is never the stable charge. Its own record has further notes.", "DD-r²SCAN": 0.99, "HISS": 1.1, "r²SCAN": 0.79}, {"member": "Li_Ga–Sc_Ga", "note": "Its own record has further notes. HSE06's, DD-r²SCAN's and r²SCAN's rest on an extended curve.", "DD-r²SCAN": 0.67, "HISS": 0.82, "r²SCAN": 0.27}, {"member": "Be_Ga–Sc_Ga", "note": "HSE06's, DD-r²SCAN's, HISS's and r²SCAN's rest on an extended curve.", "DD-r²SCAN": 1.13, "HISS": 1.26, "r²SCAN": 0.8}, {"member": "Sc_Ga–N_i", "DD-r²SCAN": 0.97, "HISS": 1.0, "r²SCAN": 0.87}, {"member": "Sc_Ga–F_i", "note": "0 is never the stable charge. HSE06's, DD-r²SCAN's, HISS's and r²SCAN's rest on an extended curve.", "DD-r²SCAN": 1.58}, {"member": "Mg_Ga–Sc_Ga", "note": "HSE06's, DD-r²SCAN's and HISS's rest on an extended curve.", "HISS": 0.76}, {"member": "Ca_Ga–Sc_Ga", "note": "Its own record has further notes. HSE06's, DD-r²SCAN's and r²SCAN's rest on an extended curve.", "HISS": 0.72, "r²SCAN": 0.24}, {"member": "Mn_Ga–Sc_Ga", "note": "Its own record has further notes.", "DD-r²SCAN": 0.7, "HISS": 0.79, "r²SCAN": 0.6}, {"member": "Fe_Ga–Sc_Ga", "note": "Its own record has further notes.", "r²SCAN": 0.45}, {"member": "Sc_Ga–Zn_Ga", "note": "HSE06's, DD-r²SCAN's and HISS's rest on an extended curve.", "HISS": 0.81, "r²SCAN": 0.17}, {"member": "Sc_Ga–Ga_i", "note": "0 is never the stable charge.", "DD-r²SCAN": 0.8, "r²SCAN": 0.72}, {"member": "Cd_Ga–Sc_Ga", "note": "HSE06's and DD-r²SCAN's rest on an extended curve.", "HISS": 0.6, "r²SCAN": 0.2}]}, {"quantity": "the classical barrier to capturing an electron, in eV, where the level is in the gap and the curves give one under 2.5", "methods_and_checks": ["DFT, in supercells of 120 to 224 sites, with the screened hybrid HSE06, r²SCAN with 1/ε∞ of exact exchange (DD-r²SCAN), the middle-range hybrid HISS and plain r²SCAN. Each has its own band edges and its own curves, along the line between the two charges' minima. A small v is a vacancy. These missed their lab check: half of 16 in HSE06 were 0.12 to 2.3 eV where the measured activation energy is under 0.09, so a high one doesn't show that the real capture is slow."], "members": [{"member": "Sc_Ga–v_Ga", "note": "Its own record has further notes. HSE06's is not found, as the level stops moving. DD-r²SCAN's, HISS's and r²SCAN's rest on an extended curve. In HSE06 the carrier moves to other atoms on the way to the conduction band, and the curves follow it."}, {"member": "Sc_Ga–v_N", "note": "Its own record has further notes.", "DD-r²SCAN": 0.02, "HISS": 0.01}, {"member": "Sc_Ga–H_i", "note": "0 is never the stable charge. Its own record has further notes.", "r²SCAN": 0.03}, {"member": "Li_Ga–Sc_Ga", "note": "Its own record has further notes. HSE06's is 1.3 to over 2.5, by where the extension begins. DD-r²SCAN's and HISS's rest on an extended curve. In HSE06 the range of the electron's barrier includes an extension from a point at which two orbitals seem to mix, which tends to be too high."}, {"member": "Be_Ga–Sc_Ga"}, {"member": "Sc_Ga–N_i", "DD-r²SCAN": 0.01, "r²SCAN": 0.08}, {"member": "Sc_Ga–F_i", "note": "0 is never the stable charge.", "r²SCAN": 0.06}, {"member": "Mg_Ga–Sc_Ga"}, {"member": "Ca_Ga–Sc_Ga", "note": "Its own record has further notes."}, {"member": "Mn_Ga–Sc_Ga", "note": "Its own record has further notes.", "DD-r²SCAN": 0.45, "HISS": 0.67, "r²SCAN": 0.04}, {"member": "Fe_Ga–Sc_Ga", "note": "Its own record has further notes.", "DD-r²SCAN": 0.0}, {"member": "Sc_Ga–Zn_Ga"}, {"member": "Sc_Ga–Ga_i", "note": "0 is never the stable charge.", "DD-r²SCAN": 0.01, "HISS": 0.0}, {"member": "Cd_Ga–Sc_Ga", "note": "r²SCAN's rests on an extended curve."}]}, {"quantity": "the classical barrier to capturing a hole, in eV, where the level is in the gap and the curves give one under 2.5", "methods_and_checks": ["DFT, in supercells of 120 to 224 sites, with the screened hybrid HSE06, r²SCAN with 1/ε∞ of exact exchange (DD-r²SCAN), the middle-range hybrid HISS and plain r²SCAN. Each has its own band edges and its own curves, along the line between the two charges' minima. A small v is a vacancy. These missed their lab check: half of 16 in HSE06 were 0.12 to 2.3 eV where the measured activation energy is under 0.09, so a high one doesn't show that the real capture is slow."], "members": [{"member": "Sc_Ga–v_Ga", "note": "Its own record has further notes. HSE06's, HISS's and r²SCAN's rest on an extended curve."}, {"member": "Sc_Ga–v_N", "note": "Its own record has further notes. HSE06's is over 2.5."}, {"member": "Sc_Ga–H_i", "note": "0 is never the stable charge. Its own record has further notes. HSE06's, DD-r²SCAN's and r²SCAN's rest on an extended curve."}, {"member": "Li_Ga–Sc_Ga", "note": "Its own record has further notes. HSE06's, DD-r²SCAN's, HISS's and r²SCAN's rest on an extended curve.", "DD-r²SCAN": 0.05, "HISS": 0.03, "r²SCAN": 0.0}, {"member": "Be_Ga–Sc_Ga", "note": "HSE06's, DD-r²SCAN's and HISS's rest on an extended curve.", "DD-r²SCAN": 0.03, "HISS": 0.04}, {"member": "Sc_Ga–N_i"}, {"member": "Sc_Ga–F_i", "note": "0 is never the stable charge. HSE06's, DD-r²SCAN's, HISS's and r²SCAN's rest on an extended curve.", "DD-r²SCAN": 0.05, "HISS": 0.04}, {"member": "Mg_Ga–Sc_Ga", "note": "HSE06's, DD-r²SCAN's and HISS's rest on an extended curve.", "DD-r²SCAN": 0.0, "HISS": 0.02}, {"member": "Ca_Ga–Sc_Ga", "note": "Its own record has further notes. HSE06's, DD-r²SCAN's, HISS's and r²SCAN's rest on an extended curve.", "DD-r²SCAN": 0.02, "HISS": 0.01, "r²SCAN": 0.0}, {"member": "Mn_Ga–Sc_Ga", "note": "Its own record has further notes. HSE06's, DD-r²SCAN's, HISS's and r²SCAN's rest on an extended curve.", "HISS": 0.52}, {"member": "Fe_Ga–Sc_Ga", "note": "Its own record has further notes."}, {"member": "Sc_Ga–Zn_Ga", "note": "HSE06's, DD-r²SCAN's and HISS's rest on an extended curve.", "DD-r²SCAN": 0.04, "HISS": 0.0, "r²SCAN": 0.0}, {"member": "Sc_Ga–Ga_i", "note": "0 is never the stable charge. HSE06's is not found, as too few points count."}, {"member": "Cd_Ga–Sc_Ga", "note": "HSE06's, DD-r²SCAN's, HISS's and r²SCAN's rest on an extended curve.", "DD-r²SCAN": 0.07, "HISS": 0.03, "r²SCAN": 0.0}]}]}